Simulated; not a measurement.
{"formula": "Pr3Zn11", "space_group": "Immm", "property": "plasma frequency and Fermi velocity", "method": {"name": "r²SCAN", "program": "Our DFT code and BoltzTraP2 26.3.1", "known_error": "In our tests on 28 metals, its plasma frequencies missed the measured ones by 13% in the median and were mostly too high, most of all in the magnets Fe and FeSn, at 1.7 and 2.6 times the measured."}, "notes": ["BoltzTraP2 interpolated the bands from 6581 irreducible k-points. The sums over the Fermi surface are at 300 K, without spin–orbit coupling. The plasma frequency is Drude's, unscreened. All electrons are taken to have one mean free path λ, which isn't calculated. Correlations that make electrons heavier are left out.", "The remaining notes are on the crystal's structure and ground state.", "Pr is calculated as trivalent, with its 4f electrons held in the core, so their moment and levels are left out. Its PAW file is pslibrary's, regenerated with an added f projector that was set by agreement with VASP."], "structure": {"cell": {"a": 4.445, "b": 8.838, "c": 13.338}, "sites": [["Pr", "2a", 0, 0, 0], ["Pr", "4i", 0, 0, 0.2958], ["Zn", "2d", 0.5, 0, 0.5], ["Zn", "4h", 0, 0.1831, 0.5], ["Zn", "8l", 0, 0.2813, 0.1387], ["Zn", "8l", 0, 0.3588, 0.3439]], "relaxed_in": "r²SCAN", "starting_structure": "a calculated one from the Materials Project"}, "values": {"plasma_frequency_eV": 3.32, "rms_fermi_velocity_1e5_m_per_s": 4.27, "resistivity_times_mean_free_path_1e-16_ohm_m2": 22.0, "lowest_plasma_frequency_eV": 2.68, "highest_plasma_frequency_eV": 4.06, "resistivity_times_mean_free_path_along_best_axis_1e-16_ohm_m2": 15.2, "resistivity_times_mean_free_path_along_worst_axis_1e-16_ohm_m2": 33.9}, "ground_state": {"method": "r²SCAN", "program": "our DFT code", "energy_above_hull_meV_per_atom": 18, "magnetic_order_without_4f_moments": "none"}, "notes_on_the_results": {"notes": ["The plasma frequency is 4.06 eV along a, 3.08 along c and 2.68 along b, with a root mean square of 3.32. On their own k-mesh, these sums have 0.43 states per eV and atom at the Fermi level.", "The resistivity times λ is 15.2 × 10⁻¹⁶ Ω m² along a, 24.5 along c and 33.9 along b, with a harmonic mean of 22.0."]}, "run_times": {"this_property": ["Our DFT code, r²SCAN single point with band energies, 14 runs (14 atoms, 189 k-points): from 10 s (bands at 60 k-points) to 1.9 min (bands at 2,194 k-points) on 16 vCPUs (AMD EPYC), summing to 11 min.", "BoltzTraP2, band interpolation and Boltzmann transport, 5 runs (14 atoms, 7 bands): from 4 s (60 irreducible k-points) to 30 s (2,349 irreducible k-points) on 4 vCPUs (Intel Xeon), summing to 51 s.", "BoltzTraP2, band interpolation and Boltzmann transport (14 atoms, 7 bands, 6,581 irreducible k-points): 2.5 min on 32 vCPUs (Intel Xeon).", "Together these used 4.2 vCPU-hours."]}}